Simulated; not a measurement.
{"formula": "MoTe2", "space_group": "P-6m2", "property": "infrared spectrum", "method": {"name": "r²SCAN+rVV10, from the harmonic vibrations at Γ and the Born charges, with the response to a field in r²SCAN", "program": "dft", "known_error": "In our tests of r²SCAN on 200 measured infrared and Raman lines of 41 crystals, half of the frequencies were within 1.6% and nine in ten within 7%, soft ones worst, but no intensity was compared with a measurement."}, "notes": ["By symmetry, the optical modes are 4A1′ + 4E″, seen in Raman spectra alone; 4A2″, seen in infrared spectra alone; and 4E′, seen in both Raman and infrared spectra.", "Only a few kinds of bond are examined in naming a mode's motion, so it may also stretch others.", "The lines are at their harmonic, transverse frequencies. Stability away from Γ wasn't calculated. Intensities are areas, averaged over directions and for a mole of the formula as it's written. A relative one has the largest as 100, and is null where symmetry forbids the line. Brackets give the direction of the field that is absorbed. Only the main shares of the kinetic energy are given.", "The values leave out spin–orbit coupling.", "The remaining notes are on the crystal's structure and ground state.", "Without spin–orbit coupling, a narrow gap in r²SCAN+rVV10 of a compound of Sb, Te, Hg or Tl can be too wide as well as too narrow."], "caution": "Some of these results are doubtful; see the notes after them.", "structure": {"cell": {"a": 3.54, "c": 22.015}, "sites": [["Mo", "1a", 0, 0, 0], ["Mo", "2h", "1/3", "2/3", 0.3222], ["Te", "2g", 0, 0, 0.2406], ["Te", "2g", 0, 0, 0.4037], ["Te", "2h", "1/3", "2/3", 0.0815]], "relaxed_in": "r²SCAN+rVV10", "starting_structure": "a calculated one from the Alexandria database"}, "values": {"infrared_active_lines": 8, "strongest_line_cm-1": 238, "its_intensity_km_per_mol": 189, "total_intensity_km_per_mol": 289, "highest_polar_longitudinal_frequency_cm-1": 293, "lines": [{"frequency_cm-1": 7, "symmetry": "E″", "relative_intensity": null, "raman_active": true, "kinetic_energy": "Te 73%, Mo 27%"}, {"frequency_cm-1": 20, "symmetry": "E′ (⊥ c)", "relative_intensity": 0, "raman_active": true, "kinetic_energy": "Te 73%, Mo 27%"}, {"frequency_cm-1": 27, "symmetry": "A1′", "relative_intensity": null, "raman_active": true, "kinetic_energy": "Te 73%, Mo 27%"}, {"frequency_cm-1": 31, "symmetry": "A2″ (∥ c)", "relative_intensity": 0, "raman_active": false, "kinetic_energy": "Te 73%, Mo 27%"}, {"frequency_cm-1": 118, "symmetry": "E″", "relative_intensity": null, "raman_active": true, "kinetic_energy": "Te 100%"}, {"frequency_cm-1": 119, "symmetry": "E′ (⊥ c)", "relative_intensity": 0, "raman_active": true, "kinetic_energy": "Te 100%"}, {"frequency_cm-1": 120, "symmetry": "E″", "relative_intensity": null, "raman_active": true, "kinetic_energy": "Te 100%"}, {"frequency_cm-1": 175, "symmetry": "A1′", "relative_intensity": null, "raman_active": true, "kinetic_energy": "Te 100%"}, {"frequency_cm-1": 175, "symmetry": "A2″ (∥ c)", "relative_intensity": 0, "raman_active": false, "kinetic_energy": "Te 100%"}, {"frequency_cm-1": 177, "symmetry": "A1′", "relative_intensity": null, "raman_active": true, "kinetic_energy": "Te 100%"}, {"frequency_cm-1": 238, "symmetry": "E′ (⊥ c)", "relative_intensity": 44, "raman_active": true, "kinetic_energy": "Mo 73%, Te 27%", "motion": "stretches Mo–Te"}, {"frequency_cm-1": 238, "symmetry": "E″", "relative_intensity": null, "raman_active": true, "kinetic_energy": "Mo 73%, Te 27%", "motion": "stretches Mo–Te"}, {"frequency_cm-1": 238, "symmetry": "E′ (⊥ c)", "relative_intensity": 100, "raman_active": true, "kinetic_energy": "Mo 73%, Te 27%", "motion": "stretches Mo–Te"}, {"frequency_cm-1": 290, "symmetry": "A2″ (∥ c)", "relative_intensity": 9, "raman_active": false, "kinetic_energy": "Mo 73%, Te 27%", "motion": "stretches Mo–Te"}, {"frequency_cm-1": 293, "symmetry": "A1′", "relative_intensity": null, "raman_active": true, "kinetic_energy": "Mo 73%, Te 27%", "motion": "stretches Mo–Te"}, {"frequency_cm-1": 293, "symmetry": "A2″ (∥ c)", "relative_intensity": 0, "raman_active": false, "kinetic_energy": "Mo 73%, Te 27%", "motion": "stretches Mo–Te"}]}, "ground_state": {"method": "r²SCAN+rVV10", "program": "dft", "energy_above_hull_meV_per_atom": 11, "magnetic_order": "none"}, "notes_on_the_results": {"notes": ["The Born charges, as means over directions and each element's atoms, are −2.45 for Mo and 1.22 for Te. A line's dipole needn't follow from the mean Born charges, since their principal values run from −3.12 to −1.09 for Mo and from 0.54 to 1.56 for Te.", "The lowest vibration at Γ, at 7 cm⁻¹, is too near zero to tell whether the crystal would distort.", "In this method a strain lowers the structure's energy, so it is mechanically unstable, and these values are for it undistorted.", "The remaining notes are on the crystal's structure and ground state.", "The crystal lies 11 meV per atom above another structure of this formula, a measured one (COD 9009147) in space group P6_3/mmc."]}, "run_times": {"this_property": ["r²SCAN+rVV10 finite-difference Γ-point phonons with their ground state (9 atoms, 162 k-points): 72 s on 16 vCPUs (AMD EPYC).", "r²SCAN DFPT permittivity and Born charges with their ground state (9 atoms, 162 k-points, further k-points of its own for the field's response): 23 s on 16 vCPUs (AMD EPYC).", "Together these used 25 vCPU-minutes."]}}